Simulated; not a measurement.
{"title": "A matched pair for the selective deposition of Ru: RuCpEt(CO)₂, with BuSH as the inhibitor, on TiN(100) and on SiO₂", "precursor": "RuCpEt(CO)₂ [dicarbonyl(cyclopentadienyl)(ethyl)ruthenium]", "inhibitor": "BuSH [butanethiol]", "co-reactant": "H₂ [hydrogen]", "series": ["Selective deposition: each precursor, after BuSH [butanethiol], on two surfaces. The first is bare TiN(100), and the second is amorphous SiO₂ with 4.1 OH per nm²", "Selective deposition: RuCpEt(CO)₂ [dicarbonyl(cyclopentadienyl)(ethyl)ruthenium], after each inhibitor, on two surfaces. The first is bare TiN(100), and the second is amorphous SiO₂ with 4.1 OH per nm²"], "method": "Plane-wave PAW DFT, on periodic slabs. Learned potentials quenched any glass and proposed the poses and paths, and r²SCAN+rVV10 refined the lowest, so it gives the structures, bond lengths and charges. The other functionals' energies are single points on those structures, with hybrids only where the slab has a gap. A lower pose or path may exist, and only a few sorts of first reaction were searched. On a layer those were up to three sorts at what is left of the surface, and one attack on the inhibitor.", "known_errors": "Such calculations failed our test of whether they predict a measured selectivity. A kinetic rule, which we fixed beforehand, turned their energies into a call of growth on one surface, on the other, or with no selectivity. It was right for 22 of 50 published cases (44%), where always saying “no selectivity” is right for 25. Of the 25 selective cases it got 6 and had 3 backwards, and it called 9 of the other 25 selective. Where all the functionals agreed it was right for 19 of 38. On 24 further cases it got 11, as does that same guess. This tests the slabs, the energies and that rule together, and says nothing of any one energy's accuracy. The simpler comparisons of rates that are given here weren't tested themselves, and neither they nor the methods' agreement should be read as a forecast of whether or where a film grows. Each surface is one small, ideal patch, which is taken to stay as it is. A rate is that of the most reactive site that was found, however scarce, so a face with few such sites can seem as reactive as one with many. Steps, grain boundaries, dirt, later reactions, the precursor's decomposition in the gas and the growth of nuclei are left out, so a ratio of first steps' rates isn't a film's selectivity. This method's transition states missed our check against measurements: r²SCAN+rVV10 put 18 of 19, mostly of small molecules on silicon and metals, lower against the gas than experiments do, and was off by 0.38 eV on average (76% of their mean size, or 3.7 decades in a rate at 250 °C), and rev-vdW-DF2 by 0.30 eV (59%). A second check judged r²SCAN+rVV10's mean errors by pass marks that we fixed beforehand. Its measurements are mostly of small molecules, and its desorptions mostly of weakly bound ones, near 200 K. The 55 free-energy barriers to desorption from metals were 22% off, mostly too high, which passes, but is no better than guessing one value for all (rev-vdW-DF2 was 30% off, mostly too low, and misses). Without Au and Ag r²SCAN+rVV10's error is 32%, which would miss. The 31 on bare oxides and graphite were 18% off, which passes (rev-vdW-DF2 was 29% off, and misses). The 20 prefactors of desorption were 1.5 decades off, mostly too high, which only just passes, but is no better than guessing one value for all. The 16 free-energy barriers to a first reaction on metals were 26% off, mostly too low, which misses (rev-vdW-DF2 was 26% off, mostly too low, and misses). The 14 free-energy barriers to a layer's decomposition on metals were 51% off, mostly too high, which misses, and is no better than guessing one value for all (rev-vdW-DF2 was 50% off, and misses). The worst was four times too high, in a perfect layer that left its fragments no free site, and 3 more layers gave no value. The 10 chances that a precursor reacts at a collision were 4.2 decades off, too high in 8, which misses, and is no better than guessing one value for all (rev-vdW-DF2 was 4.0 decades off, too high in 8, and misses). About half of those references are our estimates from the dose that saturates a face, whereas the calculation is for its best site. The 12 chances that H₂ or CH₄ reacts at a collision with a metal were 1.6 decades off, too high in 12, which passes (rev-vdW-DF2 was 1.0 decades off, too high in 10, and passes). The 43 full layers' densities were 27% off, which misses. On metals the outcome was right for 42 of 43 molecules that react on heating, and 18 of 27 that leave whole, which misses. Another 5 of its slowest cases hadn't ended. No rate was checked for a precursor of Mo, Ru or Hf, on a native oxide, or for any precursor on a layer. The SiO₂ slab isn't in its lowest form. The values here count from the slab as it was prepared, unless they say otherwise.", "definitions": "Energies are electronic ones, in eV, with no zero-point term. A binding energy, a top and a reaction energy count from the surface and the molecule apart, and are negative where they lie lower. A reaction's top is its highest saddle, or what stands in for one, and its products may lie higher still. Its barrier is that top above the whole molecule's bound state, as it's given. No barrier was searched between that state and the gas or a path's start, so the desorption barrier is taken as the binding's size. A reaction's values are those of the site where its path was followed, and its product may lie lower at another. A table of the fastest reaction's rates takes each method's own fastest at each temperature. But on a layer each reaction's way in from the gas was followed too, and gives the top where it's the harder step. A layer's loss counts from the intact layer, with any co-reactant apart. It's that of one of the better-held molecules, so a weaker one may go sooner, and the last ones later. A method that has no value for it is given r²SCAN+rVV10's in the fates. Those and the uptakes are a freshly dosed layer's, before any co-reactant. A star marks what is bound to the surface, and ·H a molecule or ligand that has taken up a hydrogen.", "rates": {"about": "Rates are by transition-state theory, from each named method's energies on r²SCAN+rVV10's structures, with a value for each temperature. The spread is the range of the methods' logarithms. rev-vdW-DF2 and optB88-vdW are close kin, so their agreement shows little. Gases are ideal, with their translation, rigid rotation, symmetry number and spin. Calculated vibrations are r²SCAN+rVV10's harmonic ones, of the whole molecule and of the surface's light atoms that it engages. A small imaginary one counts as real, and any under 50 cm⁻¹ is raised to that. Estimated vibrations come from a rule of ours, which turns a gas's rigid motions into soft vibrations and is fitted to calculated ones, so their prefactors are only typical ones. On 919 calculated states, most of them outside that fit, it misses the free energy's thermal part by 12% on average (about 13-fold in a rate at 280 °C), and by far more with bulky ligands, so it's shifted to match a like calculated state where there is one. For a bulky precursor that is bonded or reacting on an insulator's layer, that shift instead comes from fits of ours to how tightly its structure is held, made on about 4,000 calculated states. With each face left out in turn, they miss those states' thermal part by 5% on average (about threefold in a rate at 250 °C). They're less sure in the most crowded states, and at a top that is no saddle. On a conductor's layer the same fits are used, and are less sure, since they were made on insulators. They're corrected there by half of their mean miss on the clean face, for that precursor or else for others. Every site is taken to cover 0.2 nm², to match the calculated one, to ignore its neighbours and to trap each molecule that strikes it while it's empty. Desorption follows from that by detailed balance. “At once” marks a constant over kT/h, about 10¹³ s⁻¹, where this theory fails and no spread is given. A reaction's rate is how fast an unreacted site is converted for good, if that were its only reaction. A product can fall back until its by-product leaves, or until a further step uses it up, which is assumed to take a second. Only the time that a site spends unreacted is counted, so a rate can exceed that step's. A layer's group that leaves as a molecule counts as lost only once it's in the gas. An H atom that splits off an arriving molecule on a metal is assumed not to return. The rate includes the wait for a molecule, so it can't exceed the collisions, and methods that all reach that limit may still differ on the barrier. Tunnelling, other conformers and a weakly bound molecule's free gliding are left out, so the spread isn't the whole error. These are single steps on an ideal face, and not rates of growth.", "celsius": [150, 250, 350], "pressures_Pa": {"inhibitor": 100, "co-reactant": 100}}, "surfaces": {"TiN(100)": {"is": "bare TiN(100)", "work_function_eV": {"r²SCAN+rVV10": 2.79}}, "SiO₂": {"is": "amorphous SiO₂ with 4.1 OH per nm²", "note": "This is one patch of 1.5 nm² of one glass, whose sites differ from each other and from other patches'. It has strained small rings, and hollows about 5 Å deep.", "slab's_band_edges_from_the_vacuum_eV": {"r²SCAN+rVV10": {"highest_filled": -8.15, "lowest_empty": -1.93}, "HSE06-D3(BJ)": {"highest_filled": -9.09, "lowest_empty": -1.75}}}}, "precursor_on_the_clean_surfaces": {"TiN(100)": {"whole_molecule": {"held_by": "4 bonds between its C and the face's Ti and 2 bonds between its O and the face's Ti", "shortest_distances_Å": {"its C to the face's Ti": 2.24, "its O to the face's Ti": 2.13}, "its_most_stretched_bond": "C–O, by 7%", "bader_charge_of_the_bound_molecule_e": -1.21, "binding_energy_eV": {"r²SCAN+rVV10": -1.76, "rev-vdW-DF2": -1.28, "optB88-vdW": -1.52, "spread": "0.48 eV (27%)"}, "vibrations": "calculated", "desorption": {"log10_prefactor_per_second_at_250_C": 19.5, "log10_rate_constant_per_second": {"r²SCAN+rVV10": [-1.1, 2.9, 5.5], "rev-vdW-DF2": [4.6, 7.5, 9.4], "optB88-vdW": [5.1, 7.4]}}}, "fastest_reaction_by_r²SCAN+rVV10_at_250_C": {"equation": "RuCpEt(CO)₂ → Ru(C₅H₅)(CO)₂* + Et*", "doubts": ["Some of these results are doubtful; see the notes after them."], "sort": "scission of its Ru–Et bond", "lengths_at_its_top_Å": {"Ru–C, parting": 2.69}, "bader_charge_of_the_gas's_atoms_at_its_end_e": -1.23, "reaction_energy_eV": {"r²SCAN+rVV10": -2.45, "rev-vdW-DF2": -1.82, "optB88-vdW": -2.15, "spread": "0.63 eV (26%)"}, "vibrations": "calculated", "log10_prefactor_per_second_at_250_C": 15.3, "notes_on_the_results": {"doubts": ["Its reaction energy is that of a lower form of the product, to which no way was calculated."]}}, "other_reactions": [{"equation": "RuCpEt(CO)₂ → RuC₉H₁₀O₂*, with new covalent bonds", "doubts": ["Some of these results are doubtful; see the notes after them."], "r²SCAN+rVV10": {"reaction_energy_eV": -1.43}, "notes_on_the_results": {"doubts": ["At 250 °C its product mostly falls back.", "Its saddle is very loose, or another motion's."]}}, {"equation": "RuCpEt(CO)₂ → Ru(C₅H₅)Et(CO)* + CO*", "doubts": ["Some of these results are doubtful; see the notes after them."], "r²SCAN+rVV10": {"reaction_energy_eV": -1.26}, "notes_on_the_results": {"doubts": ["At 250 °C its product mostly falls back.", "Its reaction energy is that of a lower form of the product, to which no way was calculated."]}}, {"equation": "RuCpEt(CO)₂ → C₉H₉O₂Ru* + H*, by C–H scission, with the H going to the face's N", "r²SCAN+rVV10": {"reaction_energy_eV": -0.49}, "notes_on_the_results": {"doubts": ["At 250 °C its product mostly falls back."]}}]}, "SiO₂": {"cell": "1.45 nm², 101 atoms before the gas, 1×1 k-points and 540 eV", "doubts": ["Some of these results are doubtful; see the notes after them."], "whole_molecule": {"held_by": "2 hydrogen bonds between its O and the face's H", "shortest_distances_Å": {"its O to the face's H": 1.78}, "bader_charge_of_the_bound_molecule_e": 0.03, "binding_energy_eV": {"r²SCAN+rVV10": -1.08, "rev-vdW-DF2": -0.96, "optB88-vdW": -1.32, "HSE06-D3(BJ)": -1.16, "ωB97M-V": -1.03, "spread": "0.36 eV (33%)"}, "vibrations": "calculated", "desorption": {"log10_prefactor_per_second_at_250_C": 19.2, "log10_rate_constant_per_second": {"r²SCAN+rVV10": [7.8, 11.4], "rev-vdW-DF2": [9.1, 11.1, 12.4], "optB88-vdW": [4.9, 7.6, 9.5], "HSE06-D3(BJ)": [6.8, 9.2, 10.8], "ωB97M-V": [8.3, 10.4, 11.8]}}}, "fastest_reaction_by_r²SCAN+rVV10_at_250_C": {"equation": "O–H* + RuCpEt(CO)₂ → O–Ru(C₅H₅)(CO)₂* + C₂H₆", "doubts": ["Its top is the highest structure on the lowest way through all that DFT's search calculated, and may be no true saddle.", "Some of these results are doubtful; see the notes after them."], "sort": "exchange of its Et with the face's O–H", "lengths_at_its_top_Å": {"O–H, parting": 1.42, "Ru–C, parting": 2.34, "H–C, forming": 1.39, "Ru–O, forming": 3.1}, "reaction_energy_with_the_by_product_in_the_gas_eV": {"r²SCAN+rVV10": -1.17, "rev-vdW-DF2": -1.12, "optB88-vdW": -1.42, "HSE06-D3(BJ)": -1.27, "ωB97M-V": -1.4, "spread": "0.30 eV (26%)"}, "desorption_barrier_of_the_by_product_eV": {"r²SCAN+rVV10": 0.19, "rev-vdW-DF2": 0.16, "optB88-vdW": 0.24, "HSE06-D3(BJ)": 0.19, "ωB97M-V": 0.19, "spread": "0.08 eV (42%)"}, "vibrations": "calculated", "log10_prefactor_per_second_at_250_C": 14.1, "notes_on_the_results": {"doubts": ["An approximate top stands in for its transition state, so its rate is rough."]}}, "other_reactions": [{"equation": "O–H* + RuCpEt(CO)₂ → O–RuEt(CO)₂* + CpH", "doubts": ["Some of these results are doubtful; see the notes after them."], "r²SCAN+rVV10": {"reaction_energy_with_the_by_product_in_the_gas_eV": 1.08, "the_same_with_the_product_settled_to_a_lower_form_which_the_rates_do_not_use_eV": 0.85}, "notes_on_the_results": {"doubts": ["Its rate has the by-product leave before the product takes its settled form, which has more bonds to the face. If the two go together, the reaction may last more readily than its rate says, by up to 2.1 decades in r²SCAN+rVV10 at 250 °C."]}}, {"equation": "RuCpEt(CO)₂ → Ru(C₅H₅)Et(CO)* + CO", "r²SCAN+rVV10": {"reaction_energy_with_the_by_product_in_the_gas_eV": 1.46, "the_same_with_the_product_settled_to_a_lower_form_which_the_rates_do_not_use_eV": 1.31}}], "notes_on_the_results": {"doubts": ["D3's coefficients for Ru switch near these structures, by a step of about 0.08 eV for each such atom, so HSE06-D3(BJ)'s values are less sure."]}}}, "inhibitor_on_the_clean_surfaces": {"TiN(100)": {"whole_molecule": {"held_by": "1 bond between its S and the face's Ti", "shortest_distances_Å": {"its S to the face's Ti": 2.68}, "bader_charge_of_the_bound_molecule_e": -0.04, "binding_energy_eV": {"r²SCAN+rVV10": -1.06, "rev-vdW-DF2": -0.93, "optB88-vdW": -1.07, "spread": "0.14 eV (13%)"}, "vibrations": "calculated", "desorption": {"log10_prefactor_per_second_at_250_C": 17.6, "log10_rate_constant_per_second": {"r²SCAN+rVV10": [6.0, 8.3, 9.8], "rev-vdW-DF2": [7.6, 9.6, 10.8], "optB88-vdW": [5.9, 8.2, 9.7], "spread": [1.4, 1.1]}}}, "fastest_reaction_by_r²SCAN+rVV10_at_250_C": {"equation": "BuSH → SBu* + H*, by S–H scission, with the H going to the face's N", "doubts": ["Some of these results are doubtful; see the notes after them."], "sort": "scission of its S–H bond at the face's N", "lengths_at_its_top_Å": {"S–H, parting": 1.55, "H–N, forming": 1.45}, "bader_charge_of_the_gas's_atoms_at_its_end_e": -0.27, "vibrations": "calculated and estimated", "log10_prefactor_per_second_at_250_C": 13.4, "notes_on_the_results": {"doubts": ["By r²SCAN+rVV10 at 250 °C its H could return within a second, so its rate holds only if that H is carried off."]}}, "other_reactions": [{"equation": "BuSH → SBu* + H*, by S–H scission, on the face's metal atoms"}, {"equation": "BuSH → SH* + C₄H₉*"}]}, "SiO₂": {"cell": "1.45 nm², 101 atoms before the gas, 1×1 k-points and 540 eV", "whole_molecule": {"held_by": "2 hydrogen bonds between its S and the face's H", "shortest_distances_Å": {"its S to the face's H": 2.17}, "bader_charge_of_the_bound_molecule_e": 0.09, "binding_energy_eV": {"r²SCAN+rVV10": -0.94, "rev-vdW-DF2": -0.9, "optB88-vdW": -1.14, "HSE06-D3(BJ)": -1.03, "ωB97M-V": -0.94, "spread": "0.24 eV (26%)"}, "vibrations": "calculated", "desorption": {"log10_prefactor_per_second_at_250_C": 17.4, "log10_rate_constant_per_second": {"r²SCAN+rVV10": [7.6, 9.5, 10.8], "rev-vdW-DF2": [8.1, 9.9, 11.1], "optB88-vdW": [5.2, 7.5, 9.1], "HSE06-D3(BJ)": [6.5, 8.6], "ωB97M-V": [7.6, 9.5, 10.8]}}}, "fastest_reaction_by_r²SCAN+rVV10_at_250_C": {"equation": "OH* + BuSH → SBu* + H₂O", "sort": "condensation of its S–H with the face's O–H group", "lengths_at_its_top_Å": {"S–H, parting": 1.68, "Si–O, parting": 1.74, "H–O, forming": 1.16, "Si–S, forming": 2.47}, "desorption_barrier_of_the_by_product_eV": {"r²SCAN+rVV10": 0.2, "rev-vdW-DF2": 0.06, "optB88-vdW": 0.13, "HSE06-D3(BJ)": 0.06, "ωB97M-V": 0.17, "spread": "0.14 eV (70%)"}, "vibrations": "calculated", "log10_prefactor_per_second_at_250_C": 11.9}, "other_reactions": [{"equation": "BuSH → SBu* + H*, by S–H scission, opening one of the face's Si–O bonds", "notes_on_the_results": {"doubts": ["At 250 °C its product mostly falls back.", "A path with a saddle 0.12 eV lower was passed over, for its poorer product or its other stages."]}}]}}, "inhibitor_layers": {"TiN(100)": {"form": "a layer of C₄H₉S from BuSH, held by S–Ti bonds (BuSH → C₄H₉S* + ½ H₂)", "doubts": ["Some of these results are doubtful; see the notes after them."], "molecules_per_nm2": 5.6, "height_Å": 7.6, "bonds_to_the_face": {"S–Ti": {"for_each_molecule": 1.8, "mean_Å": 2.59}}, "share_of_the_face_hidden_from_above": 1.0, "widest_opening_from_above_Å": 0.1, "widest_opening_with_one_missing_Å": 0.3, "energy_of_adding_the_first_eV": {"r²SCAN+rVV10": -1.57, "rev-vdW-DF2": -1.33, "optB88-vdW": -1.49, "spread": "0.24 eV (15%)"}, "loss_by_heat": {"equation": "C₄H₉S* → C₄H₉* + S*", "doubts": ["Like thiolates on this face pass their alkyl to a neighbour's S, over far lower tops. No such path was calculated here, so the layer may go sooner than this.", "Some of these results are doubtful; see the notes after them."], "reaction_energy_eV": {"r²SCAN+rVV10": 2.25, "rev-vdW-DF2": 2.47, "optB88-vdW": 2.38, "spread": "0.22 eV (10%)"}, "vibrations": "calculated and estimated", "notes_on_the_results": {"doubts": ["By r²SCAN+rVV10 at 250 °C its product mostly falls back, so its rate of crossing is an upper limit on its decomposing by this path.", "A stretch of its way has no located saddle, and a higher one may lie there.", "In C₄H₉S* → C₄H₉* + S* nothing was followed to the gas. Its products lie where the path ended, which may be far above their lowest places. So the molecule may decompose nearly as fast as it crosses that top.", "The layer is crowded, in that its weakest molecule gains up to 0.6 eV less than a lone one in r²SCAN+rVV10. Any one molecule's loss can relieve that, so a fast loss may only thin the layer."]}}, "loss_by_H₂": {"equation": "C₄H₉S* + H₂ → BuSH + H* (one of its paths)", "doubts": ["Some of these results are doubtful; see the notes after them."], "vibrations": "calculated", "notes_on_the_results": {"doubts": ["A stretch of its way has no located saddle, and a higher one may lie there.", "This is of H₂'s binding. No bound state of the whole molecule was found.", "The layer is crowded, in that its weakest molecule gains up to 0.6 eV less than a lone one in r²SCAN+rVV10. Any one molecule's loss can relieve that, so a fast loss may only thin the layer."]}}, "notes_on_the_results": {"doubts": ["The program warned of the cell with 8 molecules (density in vacuum).", "The program warned of the cell with 10 molecules (density in vacuum).", "The program warned of the cell with 11 molecules (density in vacuum)."]}}, "SiO₂": {"form": "a layer of C₄H₉S from BuSH, held by S–Si bonds, in place of some of the face's OH (BuSH + OH* → C₄H₉S* + H₂O)", "molecules_in_the_cell": 5, "molecules_per_nm2": 3.4, "height_Å": 3.5, "bonds_to_the_face": {"S–Si": {"for_each_molecule": 1.0, "mean_Å": 2.11}}, "share_of_the_face_hidden_from_above": 0.94, "widest_opening_from_above_Å": 1.6, "widest_opening_with_one_missing_Å": 2.4, "face's_protons_left_in_the_cell": {"O–H": 1}, "energy_of_adding_the_first_eV": {"r²SCAN+rVV10": 0.24, "rev-vdW-DF2": 0.19, "optB88-vdW": 0.06, "HSE06-D3(BJ)": 0.06, "ωB97M-V": 0.2, "spread": "0.18 eV (75%)"}, "notes_on_the_results": {"doubts": ["By r²SCAN+rVV10 this form wouldn't be taken up in 100 s at 100 Pa and then stay for a second, between 100 and 300 °C, so the layer may not form.", "At 200 °C, with the inhibitor at 100 Pa and what it gives off at 0.1 Pa, this layer's free energy is about 1.7 eV a cell above that of the clean face, by r²SCAN+rVV10 and a lone molecule's thermal terms. So it would fill only with more of the inhibitor, or less of that gas."]}}}, "precursor_on_a_full_layer": {"TiN(100)": {"cell": "1.78 nm², with 300 atoms in the slab and its layer, 2×2 k-points and a cutoff of 540 eV", "not_searched": ["The clean face's reaction RuCpEt(CO)₂ → C₉H₉O₂Ru* + H*, by C–H scission, with the H going to the face's N wasn't searched here.", "The clean face's reaction RuCpEt(CO)₂ → RuC₉H₁₀O₂*, with new covalent bonds wasn't searched here."], "whole_molecule": {"held_by": "no bond or hydrogen bond, going by distances", "shortest_distances_Å": {"its O to an inhibitor's H": 2.54}, "height_of_its_Ru_above_the_undisturbed_layer's_highest_heavy_atom_Å": 3.7, "bader_charge_of_the_bound_molecule_e": -0.01, "binding_energy_eV": {"r²SCAN+rVV10": -0.38, "rev-vdW-DF2": -0.32, "optB88-vdW": -0.51, "spread": "0.19 eV (50%)"}, "vibrations": "estimated", "desorption": {"log10_rate_constant_per_second": {"r²SCAN+rVV10": ["at once", "at once", "at once"], "rev-vdW-DF2": ["at once", "at once", "at once"], "optB88-vdW": ["at once", "at once", "at once"]}}}, "notes_on_the_results": {"doubts": ["The search met a form of the layer that lies 0.61 eV below the one that it was given, and its energies count from that."]}}, "SiO₂": "It wasn't calculated, since this layer isn't shown to stay at any of these temperatures, by any of the methods."}, "precursor_on_a_layer_with_one_molecule_missing": {"SiO₂": "It wasn't calculated, since this layer isn't shown to stay at any of these temperatures, by any of the methods."}, "comparison": {"about": "These are calculated steps on ideal slabs, and no forecast of whether or where a film grows, even where the methods agree. A rule that we built on such steps called 22 of 50 published cases of selective deposition rightly (44%), where always saying “no selectivity” gets 25. What follows comes from the same states as the rates above. The precursor's uptake is how often an empty site gains it for at least a second. Where the bound molecule stays that long, every collision is assumed to count, less any that a calculated saddle before that state turns back. Otherwise it's the collisions times the chance of its likeliest reaction that leaves its central atom there. It has a range where a product can fall back or carry that atom off, or where the whole molecule, if it ignored its neighbours, would fill most sites but leaves within a second, as the further step that uses that state up takes a second or no time. Where r²SCAN+rVV10 has a by-product leave within that second, its calculated exit is the further step, and gives no range. By our own criterion the inhibitor stays where a lone molecule takes the layer's form within 100 s at 100 Pa, and then can't return to the gas within a second. A form that loses an H to a metal, or an acidic one to a bare metallic nitride's N or a metal's adsorbed O (whose hop to the metal is assumed), stays instead unless it's over 0.2 eV uphill in free energy, with that H adsorbed or gone as H₂ at 0.1 Pa, and always where we lack the H's energy. The layer is then taken to be complete, unless heat removes one of its molecules, or takes one over the top of a scission on a metal (other than a β hydrogen's), within a second, which may only thin it, and the precursor then has no rate. Nor has it where a form that wouldn't last crosses such a top, or loses one of two fragments other than H, sooner than it returns to the gas. Otherwise, where no form stays the surface is taken to be clean, though a few molecules may still break there, and where only another form does, whose layer wasn't calculated, the precursor has no rate. A layer is full by our own cut-off on what a further molecule gains, and a missing molecule's site is as it was before the inhibitor came. Further bonds, cross-links and reactions of a molecule's leftover ligands are left out, and only a few sorts of loss were searched. A form that has given off a by-product is assumed not to return, though on a hydroxylated oxide it might, by taking a neighbouring OH's proton.", "the_inhibitor's_fate": {"TiN(100)": {"note": "These leave out a possible way of decomposing, which wasn't searched.", "r²SCAN+rVV10": ["stays", "stays", "stays"], "rev-vdW-DF2": ["stays", "stays", "stays"], "optB88-vdW": ["stays", "stays", "stays"]}, "SiO₂": {"r²SCAN+rVV10": ["reacts too slowly to stay", "reacts too slowly to stay", "reacts too slowly to stay"], "rev-vdW-DF2": ["reacts too slowly to stay", "reacts too slowly to stay", "reacts too slowly to stay"], "optB88-vdW": ["reacts too slowly to stay", "reacts too slowly to stay", "reacts too slowly to stay"], "HSE06-D3(BJ)": ["reacts too slowly to stay", "reacts too slowly to stay", "reacts too slowly to stay"], "ωB97M-V": ["reacts too slowly to stay", "reacts too slowly to stay", "reacts too slowly to stay"]}}, "log10_of_the_precursor's_uptake_on_TiN(100)_over_that_on_SiO₂": {"without the inhibitor": {"r²SCAN+rVV10": [6.3, "4.7 to 6.1", "4.1 to 5.6"], "rev-vdW-DF2": ["2.7 to 4.8", "2.4 to 3.5"], "optB88-vdW": ["2.0 to 3.1", 1.8]}}, "at_250_C": {"the inhibitor": "By r²SCAN+rVV10, on TiN(100) the inhibitor stays, and on SiO₂ it reacts too slowly to stay. On TiN(100) the layer's form lasts only if the H that it loses is carried off. On TiN(100) the layer may decompose far sooner than calculated, by a scission that wasn't searched.", "without the inhibitor": "By r²SCAN+rVV10, on TiN(100) the precursor is taken up by reacting (RuCpEt(CO)₂ → Ru(C₅H₅)(CO)₂* + Et*), at about 10^3 s⁻¹, or at about 10^4 s⁻¹ if the whole molecule, which fills most sites but leaves within a second, is used up at once. On TiN(100) that uptake is an empty site's, but most sites hold the whole molecule, and so react at about 10^1 s⁻¹. On SiO₂ the precursor is taken up by reacting (O–H* + RuCpEt(CO)₂ → O–Ru(C₅H₅)(CO)₂* + C₂H₆), at very roughly 10^-2 s⁻¹. On SiO₂ the top is approximate, so the rate is rough. Its calculated uptake is at least tenfold faster on TiN(100) by all 3 methods. It's over 1 s⁻¹ on both by optB88-vdW."}}, "run_times": {"about": "Measured hours of all the calculations that this pair draws on, most of which other records share. A card is a GPU.", "programs": ["dft", "dft", "PET-MAD-S 1.6.0", "simple-dftd3 1.7"], "r²SCAN+rVV10": {"core_hours": 3268.24, "card_hours": 0.57}, "rev-vdW-DF2": {"core_hours": 285.85}, "optB88-vdW": {"core_hours": 289.72}, "HSE06-D3(BJ)": {"core_hours": 0.28, "card_hours": 0.16}, "ωB97M-V": {"core_hours": 0.94, "card_hours": 0.32}, "searches, and other runs": {"core_hours": 1147.39, "card_hours": 0.35}}}